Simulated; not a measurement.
{"formula": "La4RuCd", "space_group": "F-43m", "property": "Bader charges", "method": {"name": "r²SCAN, with Bader's analysis of an all-electron density by linearised augmented plane waves (LAPW), on the structure that was relaxed by PAW", "program": "The DFT code, after a first analysis in the DFT code", "known_error": "LAPW is used since a first analysis by PAW showed a very flat density between the atoms. There a small change of the density can create, remove or multiply the electrons outside the atoms, and the DFT code warns that even a small error or strain can change an atom's charge by over 1 e. We give no figure for LAPW's own error, and these values are for one functional, one volume and one k-mesh, and for its default basis. A larger basis can still change or remove a faint maximum."}, "notes": ["Sites are numbered by element in the order of the structure's list, and are given only where an element's atoms differ by 0.05 e or more.", "A Bader charge is not an oxidation state: in a salt it's usually smaller, and in an alloy it also counts how the atoms share the space.", "Our own script averages the atoms' charges, and gives any maximum of the density on a bond between two like atoms of a non-metal or metalloid to those atoms.", "Electrons between the atoms, as in an electride, count as an atom's unless the density has a maximum there."], "values": {"mean_charges_e": {"La": 0.79, "Ru": -1.94, "Cd": -1.13}, "charges_of_unlike_sites_e": {"La1": 1.0, "La2": 0.66, "La3": 0.79}, "mean_basin_volumes_Å3": {"La": 28.8, "Ru": 29.7, "Cd": 33.4}, "electrons_outside_the_atoms_per_formula_unit": 0.1}, "structure": {"cell": {"a": 14.21}, "sites": [["La", "16e", 0.0961, 0.0961, 0.0961], ["La", "24f", 0.3088, 0, 0], ["La", "24g", 0.5613, 0.25, 0.25], ["Ru", "16e", 0.886, 0.886, 0.886], ["Cd", "16e", 0.3276, 0.3276, 0.3276]], "relaxed_in": "r²SCAN", "starting_structure": "a calculated one from the Materials Project"}, "ground_state": {"method": "r²SCAN", "program": "dft", "energy_above_hull_meV_per_atom": 0, "magnetic_order": "none"}, "notes_on_the_results": {"notes": ["The density has maxima away from the nuclei, whose 0.10 electrons per formula unit belong to no atom.", "Those maxima are faint: on the way to a nearby nucleus the density falls by at most 0.57%. The charges of a formula unit's atoms add up to the electrons outside the atoms, and so depend on them too.", "A run by PAW on the same build, with a cutoff of 700 eV, has 0.09 electrons per formula unit outside the atoms, and the same charges within 0.01 e."]}, "run_times": {"this_property": ["r²SCAN single point with Bader charges (24 atoms, 5×5×5 k-mesh): 92 s on 4 vCPUs (AMD EPYC).", "r²SCAN all-electron LAPW single point with Bader charges (24 atoms, 5×5×5 k-mesh): 3.3 min on 16 vCPUs (Intel Xeon).", "r²SCAN single point with Bader charges (24 atoms, 5×5×5 k-mesh, 700 eV cutoff): 1.8 min on 4 vCPUs (Intel Xeon).", "Together these used 65 vCPU-minutes."]}}